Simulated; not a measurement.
{"step": "SiCl4* → SiCl3* + Cl*", "covered_by": "F*, 18 in the cell, or 14.5 a nm²", "face": "tetragonal WSi₂(112)", "about": "Part of a network of reactions for the thermal atomic layer deposition of WSi2 on itself. The slab was cut from the crystal at rev-vdW-DF2's lattice (a = 3.226, c = 7.858 Å), and is 8.4 Å thick, with its lowest 57% of atoms held and Si outermost. In rev-vdW-DF2 it had the lowest surface energy of 19 endings of 9 low-index faces that aren't polar, each in its smallest cell, at chemical potentials midway between those of the film's equilibria with its two neighbouring solids. In rev-vdW-DF2's tests of this slab with Cl, CO and an adatom, a finer k-mesh than the energies' moved an energy of adsorption by up to 0.005 eV (0.3%), a wider cell (where the site was the same) by 0.04 eV (2.4%), and more held layers by 0.09 eV (5.5%), where the percentages are of those energies' mean size. Its outer atoms shift off their symmetric places, in patterns that lie within 0.02 eV a cell of one another. The film is taken to be this form of the crystal, though it may grow in another, or be amorphous.", "method": "Plane-wave PAW DFT in our DFT code. rev-vdW-DF2 made the structures and vibrations, from starts that learned potentials proposed, and r²SCAN+rVV10, optB88-vdW and RPBE are single points on those structures. optB88-vdW is close kin to rev-vdW-DF2, so their agreement shows little. RPBE has no dispersion, so it binds large fragments too weakly, to the slab and to each other. A star marks what is adsorbed. Energies are electronic, with no zero-point energy unless they say so. PET-MAD ran with D3 dispersion. The slab is W24Si60, with its lowest 48 atoms held, in a cell of 1.24 nm² by 27.5 Å, with a dipole correction. Its k-mesh is 2×2 shifted for structures and 3×3 for energies, which are extrapolated from a Gaussian smearing of 0.2 eV. Each energy had a search for lower electronic states. rev-vdW-DF2's also tested for a magnet, and the other methods have spin only where it found one. In a bond or a structure the slab's atoms are marked (s) and the layer's (l), and z is from the slab's highest atom under the layer alone. Atoms count as bonded within 1.22 times the sum of their covalent radii plus 0.1 Å, and hollows of different stacking aren't told apart. Wavenumbers are with the slab held still, so by the reduced mass the stretch of a bond to one of its atoms is too low, by up to about half where that atom is much the lighter. The layer is held still too, so the stretch of a heavy atom's bond to one of its light atoms can be several times too low. The layer's copies are spectators, and whatever the equation names is added to them. Every structure has that same count, which stay whole on the slab but are arranged anew, and its energy is taken against the layer alone, as its own search arranged it, which needn't be the lowest way. What is added can squeeze the spectators into the rest of a small cell, which can cost more than on a wide face at this coverage. Only a metal atom that is added, bare or in a complex, may bond to spectators, and not if one of its ligands is their like. Any other bond to one counts as another species, and so as another step. Whether such a layer would form, or last at a process's temperature, isn't tested here. Each reactant and product is at its lowest found, in a cell of its own with the whole layer. But SiCl4* was sought by landing the free molecule, so a lower form may lie behind a barrier. A path may pass through such a form, and the values still count from the given one.", "the_layer_alone_in_rev-vdW-DF2": {"copies_by_their_bonds": {"F to 1 Si": 12, "F to 1 Si and 1 W": 4, "F to 2 Si": 2}, "it_rebuilds_the_face": "It moves atoms of the slab by up to about 1.5 Å."}, "search": "The learned potential PET-MAD began 36 scans and 80 guesses with the bonds half made, tried tops in 144 further arrangements of the spectators, and refined the lowest.", "known_errors": ["Against 15 barriers of small molecules on Ru, Rh, Ir and NiAl, derived from measurements (three are those of functionals that match molecular beams, one of them RPBE), the mean absolute error was 0.41 eV (46% of the mean size) in rev-vdW-DF2, 0.50 (55%) in r²SCAN+rVV10, 0.35 (39%) in optB88-vdW and 0.16 (18%) in RPBE. On average rev-vdW-DF2 put the 7 from the gas 0.56 eV (77%) too low, the 5 splittings on the surface 0.29 eV (31%) too low and the 3 recombinations 0.28 eV (22%) too high. In rev-vdW-DF2, 29 differences between them of over 0.2 eV (0.87 on average) were 58% off, and 86% had the right sign. So rev-vdW-DF2 missed our pass mark (0.2 eV and 25%, with differences under 50% off and 85% right in sign). RPBE met it. Trends between faces are barely tested. No measured case had a halogen, a precursor or a large ligand, or was on Mo or a silicide.", "That check is of clean faces. Among spectators only two values were checked, water's binding among O on Ru and CO's barrier to burning among O on Rh (with 0.44 of a layer, against the measured 0.5), and the mean absolute error was 0.18 eV (20% of the mean size) in rev-vdW-DF2, 0.33 (37%) in r²SCAN+rVV10, 0.18 (21%) in optB88-vdW and 0.27 (30%) in RPBE. These are too few for a pass.", "A lower arrangement may exist. A fragment that is no step's reactant has seldom had such a start.", "Of 161 random states and tops on covered faces, a search twice as long from another seed found one lower by over 0.1 eV for 29 (18%), by 1.12 eV at most, and only a higher one for 25. It found one for 1 of the 2 that had none.", "In 14 random cases with no spin in the narrower cells, VASP's r²SCAN+rVV10 gave the saddles' heights over their two ends within 0.008 eV of this program's on average (1.0% of their mean size), and 0.04 eV at worst."], "outcome": "Its barrier is unknown, which doesn't show that the step is slow. DFT converged no saddle on the lowest proposed path, and gave no sound estimate of its top.", "doubts": ["Some of these results are doubtful; see the notes after them."], "notes_on_the_results": {"doubts": ["SiCl4*, with the layer, moves an atom of the slab by about 1.49 Å, so it doesn't simply lie on the face as that was cut.", "Cl*, with the layer, moves an atom of the slab by about 1.37 Å, so it doesn't simply lie on the face as that was cut."]}, "run_times": ["a search for a fragment's layers with the learned potential PET-MAD (113 atoms): 4,293 s on 16 vCPUs (AMD EPYC).", "anneals by molecular dynamics, and relaxations with a learned potential, and not DFT (102 atoms): 101 s on one shared H100.", "relaxations with a learned potential, and not DFT (102 atoms): 2 s on one shared H100.", "rev-vdW-DF2 relaxation of a slab in our DFT code, 4 runs (102 atoms): 96 to 160 s each on 16 vCPUs (AMD EPYC).", "rev-vdW-DF2 single point on a slab in our DFT code, with a search for lower electronic states, 3 runs (102 atoms): 28 to 283 s each on 16 vCPUs (AMD EPYC).", "a search for a fragment's poses with the learned potential PET-MAD (89 atoms): 364 s on 16 vCPUs (AMD EPYC).", "a search for a step's saddles with the learned potential PET-MAD, 2 runs (89 to 107 atoms): 1,488 to 3,869 s each on 16 vCPUs (AMD EPYC).", "a search for a fragment's poses among spectators with the learned potential PET-MAD (107 atoms): 713 s on 16 vCPUs (AMD EPYC).", "rev-vdW-DF2 search for a saddle and its ends in our DFT code, with the learned potential PET-MAD choosing the steps (107 atoms): 6,046 s on 16 vCPUs (Intel Xeon).", "r²SCAN+rVV10 single point on a slab in our DFT code, with a search for lower electronic states (102 atoms): 134 s on 16 vCPUs (AMD EPYC).", "optB88-vdW single point on a slab in our DFT code, with a search for lower electronic states (102 atoms): 49 s on 16 vCPUs (Intel Xeon).", "RPBE single point on a slab in our DFT code, with a search for lower electronic states (102 atoms): 51 s on 16 vCPUs (Intel Xeon).", "rev-vdW-DF2 relaxation of a held top in our DFT code, with the learned potential PET-MAD choosing the steps (107 atoms): 233 s on 16 vCPUs (Intel Xeon)."]}